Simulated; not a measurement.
{"formula": "LiYSe2", "space_group": "R-3m", "property": "large polarons", "method": {"name": "r²SCAN, by Fröhlich's model and Feynman's solution of it, from the band masses, the Born charges and the vibrations at Γ", "program": "dft", "known_error": "In our tests on six simple semiconductors and halides, the electrons' coupling lay within 20% of the value that follows from measurements in five (listed by Devreese, arXiv:cond-mat/0004497) and was half of it in CuCl (whose measured phonon we took from memory), and holes, edges of d or f bands and compounds of Pb, Bi or Po weren't tested."}, "notes": ["Spin–orbit coupling is left out. Where an edge is made of the levels of Se, other than s levels, it can change that carrier's mass severalfold, and the other values change with the mass.", "Masses are in electron masses, at the polar phonons' energy from each band edge, and α is the Fröhlich coupling. The model leaves out short-range forces, which can trap a carrier whatever its α.", "Here k is in the reciprocal vectors of the cell that is given.", "The remaining notes are on the crystal's structure and ground state.", "The gap in r²SCAN is typically 20 to 30% too narrow, by our tests."], "caution": "The crystal's structure or ground state is in some doubt; see the notes after the results.", "values": {"electron_frohlich_coupling": 1.62, "electron_polaron_binding_meV": 57, "electron_polaron_mass_m_e": 0.65, "hole_frohlich_coupling": 2.75, "hole_polaron_binding_meV": 98, "hole_polaron_mass_m_e": 2.0, "mean_longitudinal_polar_phonon_meV": 35}, "structure": {"cell": {"a": 4.063, "c": 19.479}, "sites": [["Li", "3a", 0, 0, 0], ["Y", "3b", 0, 0, 0.5], ["Se", "6c", 0, 0, 0.2506]], "relaxed_in": "r²SCAN", "starting_structure": "a calculated one from the Materials Project"}, "ground_state": {"method": "r²SCAN", "program": "dft", "energy_above_hull_meV_per_atom": 0, "magnetic_order": "none"}, "notes_on_the_results": {"notes": ["ε∞ is 6.01 and ε₀ is 18.8, and 1/ε∞ − 1/ε₀, as a mean over directions, is 0.113. The longitudinal polar modes that screen most lie between 31 and 38 meV.", "Electrons, at the zone-boundary point k = (0, 0.5, 1): the conductivity mass is 0.46, and α uses ⟨√m⟩² = 0.51. Summed over the polar modes, α is 1.62, and with a mean phonon of 35 meV the length √(ħ/2mω) is 14.7 Å. The polaron is bound by 57.0 meV, and its mass is 0.65. With the band's anisotropy, the coupling adds to the polaron's mass, to first order, as α = 1.86 would in a round band. By direction and band, the masses run from about 0.30 to 1.7 or more, so one mass stands for them only roughly.", "Holes, at Γ: the conductivity mass is 0.76, and α uses ⟨√m⟩² = 1.5. Summed over the polar modes, α is 2.75, and with a mean phonon of 34 meV the length √(ħ/2mω) is 8.5 Å. The polaron is bound by 97.7 meV, and its mass is 2.0. With the band's anisotropy, the coupling adds to the polaron's mass, to first order, as α = 4.69 would in a round band. By direction and band, the masses run from about 0.22 to 4.9 or more, so one mass stands for them only roughly. The band is no ellipsoid, and by a rough estimate its warping could change the polaron's mass by a tenth to a fifth.", "Each band within 0.12 eV of an edge is calculated out to 0.4 Å⁻¹ from it, and interpolated smoothly between the calculated directions. The conductivity mass is from the carriers' mean squared speed in those bands, by Boltzmann's weights. Their kT is set to two fifths of the phonons' energy, so that a parabolic band's current would be carried at that energy.", "For the coupling and the range of masses, a band is taken as a parabola in each direction, which understates α and the polaron's mass where it flattens further out. Where it doesn't reach the phonons' energy, the parabola is fitted where it comes nearest to that, and is rough. In the coupling, a split-off band counts by its Boltzmann factor at 300 K, or is left out if it's over 0.04 eV away and flat in some direction. A polaron's mass is the conductivity mass times the factor that Feynman's whole solution gives for the ellipsoid that best fits its band.", "The remaining notes are on the crystal's structure and ground state.", "Learned potentials relaxed some other structures of this formula and put them higher, and DFT didn't calculate them, so one may still be lower."]}, "run_times": {"this_property": ["r²SCAN DFPT Γ-point phonons, permittivity and Born charges with their ground state (4 atoms, 108 k-points, further k-points of its own for the field's response): 19 s on 4 vCPUs (AMD EPYC).", "r²SCAN single point with band energies, 2 runs (4 atoms, 108 k-points): 6 s (bands at 56 k-points) and 9 s (bands at 98 k-points) on 4 vCPUs (AMD EPYC).", "r²SCAN single point with band energies (4 atoms, 108 k-points, bands at 169 k-points): 13 s on 4 vCPUs (Intel Xeon).", "Together these used 3.1 vCPU-minutes."]}}